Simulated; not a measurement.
{"formula": "KMg2AlF8", "space_group": "C2/m", "property": "effective masses", "method": {"name": "r²SCAN without spin–orbit coupling or phonons, as the bare bands' conductivity masses, averaged over each edge's carriers at 300 K", "program": "The DFT code and BoltzTraP2 26.3.1", "known_error": "We have no test on bands as narrow as its holes', whose masses depend strongly on the functional, and whose real carriers often hop as small polarons, while in our tests the electrons' masses of 12 semiconductors were 8% off HSE06's."}, "notes": ["A carrier's mass is the harmonic mean over directions.", "The distance to the next band is the least at one k-point, among the states within 0.1 eV of the edge.", "Values are capped at 50 mₑ. A heavier mass is only rough, and the interpolation's noise can make it far too light.", "The remaining notes are on the crystal's structure and ground state.", "The gap of a halide in r²SCAN is typically 25 to 35% too narrow, by our tests."], "structure": {"cell": {"a": 7.73, "b": 6.082, "c": 6.983, "beta": 104.6}, "sites": [["K", "2a", 0, 0, 0], ["Mg", "4i", 0.449, 0, 0.7694], ["Al", "2c", 0, 0, 0.5], ["F", "4i", 0.2375, 0, 0.5531], ["F", "4i", 0.3412, 0, -0.0062], ["F", "8j", 0.0109, 0.2138, 0.687]], "relaxed_in": "r²SCAN", "starting_structure": "a calculated one from the Alexandria database"}, "values": {"electron_mass_mₑ": 0.59, "electron_masses_by_direction_mₑ": {"along b": 0.56, "at 2° from c": 0.59, "at 2° from the normal to the bc plane": 0.61}, "electron_density_of_states_mass_mₑ": 0.58, "effective_density_of_conduction_states_at_300_K_per_cm3": 1.1e+19, "conduction_bottom_at": "Γ", "distance_to_the_next_conduction_band_eV": 2.85, "hole_mass_mₑ": 5.7, "hole_masses_by_direction_mₑ": {"along a": 2.1, "along b": 27, "normal to the ab plane": "over 50"}, "hole_density_of_states_mass_mₑ": 13, "effective_density_of_valence_states_at_300_K_per_cm3": 1.2e+21, "valence_top_at": "Γ", "distance_to_the_next_valence_band_eV": 0.0}, "ground_state": {"method": "r²SCAN", "program": "dft", "energy_above_hull_meV_per_atom": 100, "magnetic_order": "none"}, "notes_on_the_results": {"notes": ["Holes, whose edge lies at Γ: 2.10 mₑ along a, 27.1 along b and 87 normal to the ab plane, with a harmonic mean of 5.73. Their density-of-states mass, with all bands and valleys, is 13.0 mₑ. At the edge's own wavevector, the next band lies 0.02 eV lower. Among the states within 0.1 eV of the edge, that vertical distance falls to zero."]}, "run_times": {"this_property": ["r²SCAN single point with band energies, 5 runs (12 atoms, 75 k-points): from 5 s (bands at 154 k-points) to 14 s (bands at 320 k-points) on 16 vCPUs (Intel Xeon), summing to 41 s.", "BoltzTraP2, band interpolation and Boltzmann transport (12 atoms, 6 bands, 522 irreducible k-points): 10 s on 4 vCPUs (AMD EPYC).", "Together these used 12 vCPU-minutes."]}}